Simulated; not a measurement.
{"formula": "InPSe2S2", "space_group": "C2", "property": "dielectric response", "method": {"name": "r²SCAN perturbation theory for the field, and r²SCAN+rVV10 finite displacements for the vibrations, at 0 K", "program": "dft", "known_error": "In our tests against measurements, in r²SCAN, electronic permittivities of main-group and closed-shell compounds were typically 4% too high (65 crystals), and static ones under 20 were 4% off (85, mostly measured at room temperature)."}, "notes": ["The indices and the reflectance, at normal incidence, hold well below the gap and above the vibrations, and the polarisability is by Clausius and Mossotti's relation. A single permittivity is a mean over directions, and the single index and the reflectance follow from the mean electronic permittivity. The principal indices are listed lowest first, and the birefringence is their spread.", "Tensors have x along a and y in the plane of a and b, and a Born tensor is that of the atom at its site's listed position, with a row for each direction of the field.", "The listed frequencies are harmonic, at Γ and transverse, with each degenerate set given once. Stability away from Γ wasn't calculated.", "The static permittivity is for a cell that keeps its shape, so it leaves out any part from a piezoelectric strain.", "The remaining notes are on the crystal's structure and ground state.", "The gap in r²SCAN+rVV10 is typically 20 to 30% too narrow, by our tests."], "values": {"static_permittivity": 9.3, "electronic_permittivity": 5.95, "ionic_permittivity": 3.35, "refractive_index": 2.44, "principal_refractive_indices": [2.4, 2.443, 2.473], "birefringence": 0.073, "reflectance_below_the_gap": 0.175, "electronic_polarisability_Å3_per_formula_unit": 23.1, "static_permittivity_tensor": [[8.69, 0, -0.32], [0, 10.7, 0], [-0.32, 0, 8.54]], "electronic_permittivity_tensor": [[5.82, 0, -0.1], [0, 6.12, 0], [-0.1, 0, 5.91]], "born_charges_e": [{"site": "In", "mean": 3.0, "tensor": [[2.85, 0, 0.75], [0, 3.11, 0], [-0.79, 0, 3.04]]}, {"site": "P", "mean": 2.75, "tensor": [[2.59, 0, -1.08], [0, 3.01, 0], [1.21, 0, 2.66]]}, {"site": "Se", "mean": -1.24, "tensor": [[-1.3, -0.37, -0.31], [-0.37, -1.25, -0.45], [-0.41, -0.39, -1.15]]}, {"site": "S", "mean": -1.64, "tensor": [[-1.42, -0.3, 0.48], [-0.37, -1.81, 0.72], [0.2, 0.56, -1.7]]}], "infrared_active_frequencies_cm-1": [55, 85, 88, 127, 129, 168, 180, 202, 235, 285, 302, 316, 440, 478, 541], "permittivity_that_each_adds": [0.37, 0.45, 0.71, 0.41, 0.1, 0.18, 0.05, 0.0, 0.21, 0.14, 0.18, 0.0, 0.17, 0.2, 0.16], "other_optical_frequencies_cm-1": [], "highest_polar_longitudinal_frequency_cm-1": 563}, "structure": {"cell": {"a": 8.134, "b": 9.265, "c": 5.73, "beta": 133.88}, "sites": [["In", "2a", 0, 0, 0], ["P", "2b", 0, 0.2454, 0.5], ["Se", "4c", 0.1996, 0.3735, 0.4427], ["S", "4c", 0.2303, 0.1308, 0.9217]], "relaxed_in": "r²SCAN+rVV10", "starting_structure": "a calculated one from the Open Quantum Materials Database"}, "ground_state": {"method": "r²SCAN+rVV10", "program": "dft", "energy_above_hull_meV_per_atom": 26, "magnetic_order": "none"}, "notes_on_the_results": {"notes": ["Of the 3.35 that the ions add to the mean permittivity, 0.71 comes from the vibration at 88 cm⁻¹ (kinetic energy 62% Se and 38% In), 0.45 from that at 85 cm⁻¹ (74% S and 13% In) and 0.41 from that at 127 cm⁻¹ (53% S, 23% Se and 21% In). The lowest vibration that adds 0.1 or more is at 55 cm⁻¹ (75% Se and 18% In), and adds 0.37. The polar vibrations' mean frequency, weighted by what each adds and taken over inverse squares, is 101 cm⁻¹.", "The lowest optical vibration's kinetic energy is 75% Se and 18% In, and the highest one's 61% P and 39% S."]}, "run_times": {"this_property": ["r²SCAN+rVV10 finite-difference Γ-point phonons with their ground state (6 atoms, 5×5×5 k-mesh): 34 s on 16 vCPUs (AMD EPYC).", "r²SCAN DFPT permittivity and Born charges with their ground state (6 atoms, 5×5×5 k-mesh, further k-points of its own for the field's response): 9 s on 16 vCPUs (AMD EPYC).", "Together these used 11 vCPU-minutes."]}}